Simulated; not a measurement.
{"formula": "C4H20MnN4O18V6", "space_group": "P-1", "property": "magnetic ordering temperature, exchange couplings and magnons", "method": {"name": "r²SCAN+U+rVV10 (U = 1.7 eV on Mn and 1 eV on V) fit to collinear orders' energies, with a classical Monte Carlo", "program": "The DFT code and UppASD 6.0.2", "known_error": "On oxides and fluorides with a U it was mostly too low, and came within a quarter of the measured ordering temperature for 7 of 9 in our first test but only 1 of 11 in a second, where it gave 0.1 to 2 times the measured one, and it was far too high for a ferromagnetic iodide."}, "notes": ["These values belong to the calculated collinear order, which may well not be the real one, and another order would have others.", "The couplings are from the energies of collinear orders, with the relaxed crystal held. 14 runs were made, in cells of up to 106 atoms. The k-meshes have 12 points.", "The Curie–Weiss temperature is much rougher than an ordering temperature, and can have the wrong sign where couplings compete.", "A coupling's neighbours are the number of such pairs that an atom of its first site has, on average.", "With the same couplings, quantum spins S would have mean-field and Curie–Weiss temperatures (S + 1)/S times as large as these classical ones.", "With a U the couplings and magnons may still be too strong. Classical spins order too low, which can hide that in the temperature.", "The remaining notes are on the crystal's structure and ground state.", "In our tests on oxides, the gap in r²SCAN with a U missed measured ones by 0.5 eV on average, and was about as often too wide as too narrow.", "r²SCAN+U+rVV10 can choose the wrong magnetic order, or give one to a crystal that really has none."], "caution": "Some of these results are doubtful; see the notes after them.", "values": {"curie_temperature_K": null, "mean_field_temperature_K": null, "curie_weiss_temperature_K": 0.2, "model_keeps_the_order": null, "magnon_bandwidth_meV": null, "mean_spins_with_what_they_induce_μB": {"Mn": 5.0}, "chief_couplings": [{"pair": "Mn–Mn", "distance_Å": 8.01, "neighbours": 2, "J_meV": -0.01}, {"pair": "Mn–Mn", "distance_Å": 8.36, "neighbours": 2, "J_meV": 0.0}, {"pair": "Mn–Mn", "distance_Å": 8.71, "neighbours": 2, "J_meV": 0.01}, {"pair": "Mn–Mn", "distance_Å": 8.82, "neighbours": 2, "J_meV": 0.02}]}, "structure": {"cell": {"a": 8.007, "b": 8.363, "c": 8.714, "alpha": 77.78, "beta": 63.49, "gamma": 83.6}, "sites": [["N", "2i", 0.28, 0.6671, 0.2088], ["N", "2i", 0.3181, 0.3639, 0.8226], ["H", "2i", 0.1595, 0.7164, 0.2015], ["H", "2i", 0.2346, 0.2843, 0.9362], ["H", "2i", 0.245, 0.5737, 0.3166], ["H", "2i", 0.234, 0.4128, 0.7629], ["H", "2i", 0.2878, 0.8765, 0.3016], ["H", "2i", 0.3558, 0.6175, 0.0972], ["H", "2i", 0.3598, 0.4588, 0.8557], ["H", "2i", 0.4261, 0.1758, 0.6787], ["H", "2i", 0.4492, 0.6393, 0.4174], ["H", "2i", 0.4596, 0.8664, 0.0875], ["Mn", "1a", 0, 0, 0], ["V", "2i", 0.0241, 0.7133, 0.7443], ["V", "2i", 0.1737, 0.2285, 0.5345], ["V", "2i", 0.4151, 0.7915, 0.7554], ["C", "2i", 0.3872, 0.7958, 0.2185], ["C", "2i", 0.4799, 0.276, 0.7042], ["O", "2i", 0.014, 0.2164, 0.4469], ["O", "2i", 0.0544, 0.4686, 0.1608], ["O", "2i", 0.0719, 0.1603, 0.7496], ["O", "2i", 0.0828, 0.1641, 0.1078], ["O", "2i", 0.2308, 0.4187, 0.5027], ["O", "2i", 0.2695, 0.7149, 0.683], ["O", "2i", 0.2856, 0.9163, 0.8908], ["O", "2i", 0.381, 0.1121, 0.4242], ["O", "2i", 0.4798, 0.6331, 0.8668]], "relaxed_in": "r²SCAN+U+rVV10 (U = 1.7 eV on Mn and 1 eV on V)", "starting_structure": "a measured one from the Crystallography Open Database"}, "ground_state": {"method": "r²SCAN+U+rVV10", "program": "dft", "energy_above_hull_meV_per_atom": 110, "magnetic_order": "ferromagnetic", "kind_of_order_is_decided_in_this_method": false}, "notes_on_the_results": {"notes": ["They are fitted to E = −Σ J e·e over pairs of unit vectors, so a positive J favours parallel spins. There are 4 couplings, out to 8.8 Å, which take in those of longer bonds. The fit misses the energies by 0.00 meV per spin, where those energies span 0.07 meV per spin.", "All of one atom's couplings add up to: Mn +0.05 meV.", "Cooled in UppASD, the model ends in another collinear order, 0.01 meV per spin below this order. That gain is 16.8% of the cooled state's energy. In that state the Mn–Mn pairs at 8.36 Å that are parallel in this order have a mean cosine of −1.00. The gain is under twice what the fit misses its own energies by, so it doesn't show which state is really lower.", "In a classical Monte Carlo (UppASD) the cooled state orders at 0.13 K, against 0.24 K in mean field. Since that state isn't the collinear order that was calculated, neither of its temperatures is given as a value. The order's stiffness depends on distant couplings, which stand in for all longer ones, so the Monte Carlo's figure is rough.", "The remaining notes are on the crystal's structure and ground state.", "The magnetic order is undecided, since the lowest states are too close to rank with confidence. The spins lie 8.0 Å or more apart and hardly couple, so they would be paramagnetic at all but the lowest temperatures."]}, "run_times": {"this_property": ["r²SCAN+U+rVV10 single point, 14 runs (106 atoms, 12 k-points, spin-polarised): 33 to 55 s each on 16 vCPUs (AMD EPYC), summing to 9.3 min.", "UppASD, classical Heisenberg Monte Carlo temperature scan with the model's ground state (1 spin and 4 couplings per cell, supercells of some thousands of spins): 37 s on 16 vCPUs (AMD EPYC).", "Together these used 2.6 vCPU-hours."]}}